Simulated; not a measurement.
{"series": "Guests put into the same voids of amorphous Ti₃₈B₂₅N₃₇, in which only the guest changes", "guest": "Mg", "host": "amorphous Ti₃₈B₂₅N₃₇", "what": "One extra Mg atom, put in turn into each cell's roomiest void and the roomiest that lies 4.5 Å or more from that, and the lowest way that was found out of the place in which it comes to rest. That can be the site of a host atom, which it has pushed away. These are single hops, often uphill or with neighbours moving too, and not a path across the film.", "method": "Plane-wave PAW DFT in our DFT code, in neutral cells at the host's own lattice, with a Gaussian smearing of 0.1 eV and no vibrational terms. r²SCAN relaxed the atoms to about 0.025 eV/Å, and ran climbing-image elastic bands to 0.06, at the one k-point (¼, ¼, ¼) and without the program's default test that a top has only one unstable direction. Its energies are single points with a search for lower electronic states, on a shifted 2×2×2 mesh, with a smooth cutoff centred on 510 eV, and are extrapolated to no smearing. PBEsol and RPBE have the same structures, scaled to the host's volume in that functional, with no relaxation or search of their own, so a very low barrier can come out negative. They start from r²SCAN's state, or for a foreign guest from V to Ni afresh, with a moment on it.", "search": "The learned potential PET-MAD-S 1.6 let the guest fall, up to six times, to any lower state that it found within 2 Å or behind a barrier under 0.3 eV. It then pulled it in up to 16 directions until it rested in a well 2 Å or more away, and relaxed up to six of those paths. r²SCAN ran up to four of the lowest. From r²SCAN's start, another learned potential then made bands to up to 32 points around the guest, and r²SCAN ran up to three of the lowest. Where r²SCAN met a lower start, both searches proposed again from there, for up to six rounds in all. r²SCAN's lowest band from the last start that moves the guest 1.8 Å or more is given, with any that ends in a well preferred.", "definitions": "The solution energy is the cell's with the guest, less the host's and that of an atom of the guest's element. Where the host relaxed to a lower state once the guest was taken out, that state is the reference (host_settled_by_eV). The barrier is the path's top over its start, and the top over the element is the sum of those two. Any settling of the glass along the path counts in its top and end. An element's reference is its crystal, relaxed in each functional: hexagonal close-packed Mg. A rate is (kT/h) exp(−barrier/kT), with that prefactor assumed, for a guest that is already at the start. It ignores the hop back, and so is no rate of diffusion. Neighbours lie within 0.45 Å of the sum of the two covalent radii. Charges and volumes are Bader's, and are null where the program warned of unstable basins at or beside the guest, and for Be, whose charges proved erratic. Moments are Hirshfeld's, and in a host that is otherwise no magnet a small one on the cell alone may be an artefact. atoms_near lists those within 3.6 Å of the guest, by their x, y and z from it in Å. band is at the one k-point, and gives each image's distance of the guest from its start in Å, and its energy in eV. Of the other bands, an unfinished one was usually stopped as too high, so its top is no saddle, and one to no well ends under 0.05 eV below its top. band's_warnings are the program's own codes. estimated_change_at_a_relaxed_volume_eV comes from the pressures and the bulk modulus, and isn't included in any value.", "lab_check": "This missed its check. It rests on three loose measurements of Cu's activation energy, with a mark of 25% on average. The last probably includes the energy of solution, and our mean top over the element is 58% under it. We found no value that we could use for amorphous Ta–N, Ta–Si–N, Ti–Si–N, W–N or a carbide. In 32 scored cases in metallic glasses the same barrier was on average 53% off, and too low in all. So these single hops' barriers and rates shouldn't be taken for those of long-range diffusion. No solution energy was checked.", "known_errors": "Sites differ, so in nitrides and carbides a case's mean solution energy has a standard error of about 0.24 eV (34% of its typical size), and its mean barrier one of 0.23 eV (18%). In other hosts those are 0.16 eV (26%) and 0.18 eV (16%). A missed path leaves a barrier too high, and a missed site leaves a solution energy too high and usually its barrier too low. A settling of the glass that no run exposed counts as binding, and leaves a solution energy too low. The later rounds of the search lowered the first round's top by over 0.1 eV in 161 of 791 voids. In 5% of hops the motion across the top is chiefly the host's, so the barrier of the guest's own step may differ. In 15 cases, a search twice as hard from another seed moved 90 solution energies by a mean of 0.24 eV (31% of their mean size): 22 down and 14 up by over 0.1 eV, and at worst by 2.0. It moved 88 barriers by a mean of 0.29 eV (22% of their mean size): 22 down and 24 up by over 0.1 eV, and at worst by 2.5. It moved those 15 cases' mean barriers by a mean of 0.16 eV (12% of their mean size). Going from the one k-point to the mesh moved 1309 barriers of voids and vacancies by a mean of 0.05 eV (5% of their mean size), and a 3×3×3 mesh then moved 16 voids' barriers by a mean of 0.02 eV (1% of their mean size). VASP's r²SCAN, on the same structures, differed from 23 barriers by a mean of 0.005 eV (0.5% of their mean size). The test of a top's order left 13 voids' barriers unchanged, 12 of them in metallic glasses. Three more, in trial cells of nitrides, gave no comparison, as the repeat found a lower start. No larger cell was tried.", "the_host": {"cells": "3 periodic cells with no surface, chosen from four or five for a low energy and no strong Bragg peak, though so small a cell can be partly ordered or demixed. Learned potentials quenched them from the melt (NEP89, under 1 GPa, at about 7 and 8 K/ps; PET-MAD-S 1.6 at about 300 K/ps), with springs to keep hot anions from pairing. The learned PET-MAD-S 1.6 annealed each briefly and kept whichever of 400 or more local disturbances, swaps of unlike atoms among them, lowered it, and r²SCAN relaxed it to about zero stress. Such a glass can still settle further, and a deposited film can be more porous, less pure or crystalline.", "atoms_in_a_cell": {"B": 30, "N": 45, "Ti": 45}, "in_r²SCAN_without_spin": {"density_g_cm3": 4.27, "one_cell's_rough_bulk_modulus_GPa": 180, "states_at_the_Fermi_level_per_eV_and_atom": 0.31, "mean_Bader_charges_e": {"B": 0.27, "N": -1.88, "Ti": 1.7}}}, "over_the_voids": {"solution_energy_eV": {"count": 6, "mean": {"r²SCAN": -0.27, "PBEsol": -0.47, "RPBE": -0.06}, "r²SCAN's_range": [-0.76, 0.22], "r²SCAN's_standard_error": 0.16, "methods'_agreement_beyond_0.05_eV": {"on_each_member's_sign": {"agree": 2, "disagree": 3, "too_close_to_tell": 1}, "on_each_pair's_order": {"agree": 11, "disagree": 1, "too_close_to_tell": 3}}}, "barrier_eV": {"count": 6, "mean": {"r²SCAN": 1.53, "PBEsol": 1.42, "RPBE": 1.41}, "r²SCAN's_range": [0.44, 3.07], "r²SCAN's_standard_error": 0.42, "methods'_agreement_beyond_0.05_eV": {"on_each_member's_sign": {"agree": 6, "disagree": 0}, "on_each_pair's_order": {"agree": 14, "disagree": 1}}}, "top_over_the_element_eV": {"count": 6, "mean": {"r²SCAN": 1.25, "PBEsol": 0.95, "RPBE": 1.35}, "r²SCAN's_range": [0.4, 2.31], "r²SCAN's_standard_error": 0.28, "methods'_agreement_beyond_0.05_eV": {"on_each_member's_sign": {"agree": 6, "disagree": 0}, "on_each_pair's_order": {"agree": 14, "disagree": 0, "too_close_to_tell": 1}}}}, "voids": [{"cell": 1, "solution_energy_eV": {"r²SCAN": -0.14, "PBEsol": -0.45, "RPBE": 0.12}, "barrier_eV": {"r²SCAN": 1.29, "PBEsol": 1.34, "RPBE": 1.23}, "top_over_the_element_eV": {"r²SCAN": 1.15, "PBEsol": 0.89, "RPBE": 1.35}, "end_over_start_eV": {"r²SCAN": 0.83, "PBEsol": 0.83, "RPBE": 0.85}, "log10_of_the_hop's_rate_per_s": {"100 °C": {"r²SCAN": -4.5, "PBEsol": -5.2, "RPBE": -3.8, "spread": 1.4}, "400 °C": {"r²SCAN": 3.5, "PBEsol": 3.1, "RPBE": 3.9, "spread": 0.8}}, "in_r²SCAN": {"start's_distance_from_the_void_Å": 0.5, "at_the_start": {"neighbours": {"B": {"count": 1, "shortest_Å": 2.39, "mean_Å": 2.39}, "N": {"count": 4, "shortest_Å": 2.0, "mean_Å": 2.13}, "Ti": {"count": 9, "shortest_Å": 2.64, "mean_Å": 3.05}}, "charge_e": 1.68, "volume_Å³": 5.1, "moment_μB": 0.0, "atoms_near": "N -1.02 -1.71 0.09; N 1.03 1.83 0.31; N -1.93 1.01 -0.26; N 1.64 -1.16 0.89; B -1.05 -1.49 1.55; Ti -0.73 2.40 -0.85; Ti 2.48 0.61 0.87; B -1.15 -0.07 2.62; N 1.07 -1.20 -2.45; Ti -2.79 -0.30 0.84; Ti -0.61 -2.31 -1.80; Ti 0.95 -0.95 2.78; Ti 0.51 -2.97 0.89; Ti -0.10 0.37 -3.13; N -1.68 -0.87 -2.63; Ti 0.55 2.27 2.38; Ti 2.86 -1.82 -0.53; B 1.38 3.18 -0.22; N 1.89 0.78 2.88; Ti -2.81 0.60 -2.09"}, "host_atoms_displaced_over_1_Å_at_the_start": {}, "rise_in_the_cell's_pressure_on_insertion_GPa": 0.45, "estimated_change_at_a_relaxed_volume_eV": {"solution_energy": -0.01, "barrier": -0.01}, "at_the_top": {"neighbours": {"N": {"count": 4, "shortest_Å": 2.05, "mean_Å": 2.17}, "Ti": {"count": 6, "shortest_Å": 2.56, "mean_Å": 2.82}}, "charge_e": 1.63, "volume_Å³": 5.4, "moment_μB": 0.0, "cell's_moment_μB": 0.3, "atoms_near": "N -0.23 1.28 1.58; N 2.04 -0.46 0.32; N -0.26 -1.77 -1.29; N 0.27 0.87 -2.15; Ti 1.15 -0.02 2.29; Ti 1.44 -0.77 -2.01; Ti -1.57 -0.19 -2.07; Ti -2.08 1.71 0.47; B 0.05 2.64 1.06; N 0.41 -1.80 2.26; Ti 1.52 -2.43 0.74; N -0.58 2.97 -0.21; B 0.68 -2.86 -1.56; N -2.64 1.42 -1.60; N -2.27 -2.18 1.32; Ti -1.97 -2.77 -0.50; Ti -0.96 2.56 -2.16; Ti 3.20 1.27 0.71; N -3.46 0.50 0.84"}, "moving_most_across_the_top": "the guest", "at_the_end": {"neighbours": {"B": {"count": 1, "shortest_Å": 2.3, "mean_Å": 2.3}, "N": {"count": 5, "shortest_Å": 2.03, "mean_Å": 2.12}, "Ti": {"count": 8, "shortest_Å": 2.7, "mean_Å": 2.86}}, "charge_e": 1.68, "volume_Å³": 4.6, "moment_μB": 0.0, "cell's_moment_μB": 0.5}, "jump_Å": 3.06, "neighbours_left_behind": 10, "other_atoms_that_moved_over_1_Å": [], "band": [[0.0, 0.0], [0.6, 0.26], [1.2, 0.92], [1.9, 1.3], [2.3, 1.26], [2.8, 1.02], [3.1, 0.85]], "other_bands'_tops_eV": ["1.30", "1.93 (unfinished)", "2.27 (unfinished)"], "moved_with_spin": false, "rise_in_the_cell's_pressure_from_start_to_top_GPa": 0.22}}, {"cell": 1, "solution_energy_eV": {"r²SCAN": -0.04, "PBEsol": -0.38, "RPBE": 0.13}, "barrier_eV": {"r²SCAN": 0.44, "PBEsol": 0.49, "RPBE": 0.46}, "top_over_the_element_eV": {"r²SCAN": 0.4, "PBEsol": 0.11, "RPBE": 0.58}, "end_over_start_eV": {"r²SCAN": 0.21, "PBEsol": 0.34, "RPBE": 0.26}, "log10_of_the_hop's_rate_per_s": {"100 °C": {"r²SCAN": 6.9, "PBEsol": 6.3, "RPBE": 6.7, "spread": 0.6}, "400 °C": {"r²SCAN": 9.8, "PBEsol": 9.5, "RPBE": 9.7, "spread": 0.3}}, "in_r²SCAN": {"start's_distance_from_the_void_Å": 0.3, "at_the_start": {"neighbours": {"B": {"count": 3, "shortest_Å": 2.3, "mean_Å": 2.43}, "N": {"count": 3, "shortest_Å": 2.04, "mean_Å": 2.21}, "Ti": {"count": 7, "shortest_Å": 2.75, "mean_Å": 2.96}}, "charge_e": 1.64, "volume_Å³": 5.4, "moment_μB": 0.0, "cell's_moment_μB": 0.1, "atoms_near": "N 0.78 0.41 1.83; N -1.82 -1.10 0.15; B 0.68 0.04 -2.20; B 0.95 -1.62 -1.52; N 1.79 -1.67 -0.30; B 1.67 1.33 -1.44; Ti -1.33 -1.46 -1.91; Ti 2.04 -1.21 1.58; Ti -0.33 2.07 2.01; Ti -0.54 2.24 -1.80; Ti -0.84 -1.07 2.61; Ti 2.46 1.59 1.20; Ti 0.13 -3.16 0.14; N 0.38 -2.44 2.02; B -2.95 -0.92 1.06; B -0.72 0.28 -3.20; N -2.00 1.12 2.52; N -1.24 3.16 0.30; Ti 3.43 -0.33 -0.95"}, "host_atoms_displaced_over_1_Å_at_the_start": {}, "rise_in_the_cell's_pressure_on_insertion_GPa": 0.55, "estimated_change_at_a_relaxed_volume_eV": {"solution_energy": -0.01, "barrier": 0.0}, "at_the_top": {"neighbours": {"B": {"count": 3, "shortest_Å": 2.54, "mean_Å": 2.62}, "N": {"count": 4, "shortest_Å": 1.99, "mean_Å": 2.28}, "Ti": {"count": 4, "shortest_Å": 2.54, "mean_Å": 2.78}}, "charge_e": 1.65, "volume_Å³": 5.5, "moment_μB": 0.0, "atoms_near": "N -0.80 -1.82 -0.08; N -0.77 0.40 2.18; N 0.01 2.36 0.00; N 1.91 -0.20 1.48; B -1.31 2.11 -0.56; Ti 0.92 1.49 1.85; B -1.91 -1.63 0.86; B 1.67 -0.46 -2.04; N -2.37 1.40 0.13; Ti 0.68 1.55 -2.18; Ti -0.13 -2.02 -2.03; Ti 0.30 -1.79 2.31; B -1.64 -0.75 2.54; B 2.88 0.73 -1.66; B 2.10 -2.12 -1.78"}, "moving_most_across_the_top": "the guest", "at_the_end": {"neighbours": {"B": {"count": 2, "shortest_Å": 2.27, "mean_Å": 2.31}, "N": {"count": 4, "shortest_Å": 1.98, "mean_Å": 2.16}, "Ti": {"count": 6, "shortest_Å": 2.74, "mean_Å": 3.06}}, "charge_e": 1.63, "volume_Å³": 5.7, "moment_μB": 0.0}, "jump_Å": 2.15, "neighbours_left_behind": 8, "other_atoms_that_moved_over_1_Å": [], "band": [[0.0, 0.0], [0.2, 0.06], [0.6, 0.21], [1.0, 0.35], [1.4, 0.42], [1.8, 0.29], [2.1, 0.18]], "other_bands'_tops_eV": ["0.42", "0.42", "2.16 (unfinished)"], "moved_with_spin": false, "rise_in_the_cell's_pressure_from_start_to_top_GPa": 0.0}}, {"cell": 2, "doubts": ["Some of these results are doubtful; see the notes after them."], "solution_energy_eV": {"r²SCAN": 0.22, "PBEsol": -0.02, "RPBE": 0.35}, "barrier_eV": {"r²SCAN": 0.83, "PBEsol": 0.94, "RPBE": 0.84}, "top_over_the_element_eV": {"r²SCAN": 1.05, "PBEsol": 0.92, "RPBE": 1.19}, "end_over_start_eV": {"r²SCAN": 0.19, "PBEsol": 0.48, "RPBE": 0.28}, "log10_of_the_hop's_rate_per_s": {"100 °C": {"r²SCAN": 1.7, "PBEsol": 0.2, "RPBE": 1.5, "spread": 1.5}, "400 °C": {"r²SCAN": 6.9, "PBEsol": 6.1, "RPBE": 6.8, "spread": 0.8}}, "in_r²SCAN": {"start's_distance_from_the_void_Å": 0.1, "at_the_start": {"neighbours": {"N": {"count": 5, "shortest_Å": 2.13, "mean_Å": 2.25}, "Ti": {"count": 10, "shortest_Å": 2.71, "mean_Å": 3.03}}, "charge_e": 1.68, "volume_Å³": 5.0, "moment_μB": 0.0, "atoms_near": "N -1.15 0.64 -1.68; N 0.79 -2.00 -0.05; N 1.53 0.22 1.50; N -1.94 -0.74 1.04; N 1.75 0.61 -1.65; B -1.07 -0.69 -2.39; Ti -0.74 -2.36 1.10; Ti 1.88 -1.33 -1.52; Ti -0.62 2.57 -0.92; Ti 0.70 2.04 1.80; B -1.44 -0.38 2.41; N -0.92 0.98 2.59; N 1.24 2.71 0.10; Ti 2.79 1.07 0.10; N 0.17 -1.41 -2.67; Ti 2.26 -1.69 1.28; Ti -2.87 -0.88 -0.78; Ti -2.74 1.15 1.20; Ti 0.57 0.82 -3.24; Ti 0.74 -0.24 3.37"}, "host_atoms_displaced_over_1_Å_at_the_start": {}, "rise_in_the_cell's_pressure_on_insertion_GPa": 1.49, "estimated_change_at_a_relaxed_volume_eV": {"solution_energy": -0.05, "barrier": 0.0}, "at_the_top": {"neighbours": {"N": {"count": 4, "shortest_Å": 2.1, "mean_Å": 2.16}, "Ti": {"count": 9, "shortest_Å": 2.64, "mean_Å": 3.03}}, "charge_e": 1.68, "volume_Å³": 5.0, "moment_μB": 0.0, "atoms_near": "N 1.28 0.12 1.67; N 0.59 -2.06 0.06; N -1.33 0.57 -1.61; N 1.62 0.60 -1.40; N -2.14 -0.84 1.17; Ti 1.78 -1.39 -1.36; B -1.23 -0.75 -2.31; Ti 0.41 1.93 1.92; Ti -0.93 2.45 -0.86; N 0.76 2.73 0.21; Ti -0.97 -2.43 1.14; N 0.03 -1.44 -2.56; Ti 2.00 -1.71 1.41; B -1.61 -0.48 2.52; N -1.14 0.88 2.73; Ti 0.45 0.77 -3.13; Ti -3.04 -0.96 -0.70; Ti -2.86 1.06 1.34; Ti 2.64 2.17 0.11; N 3.30 -1.18 0.04"}, "moving_most_across_the_top": "Ti, 3.4 Å from the guest", "at_the_end": {"neighbours": {"B": {"count": 1, "shortest_Å": 2.43, "mean_Å": 2.43}, "N": {"count": 6, "shortest_Å": 2.02, "mean_Å": 2.18}, "Ti": {"count": 6, "shortest_Å": 2.49, "mean_Å": 2.83}}, "charge_e": 1.7, "volume_Å³": 4.5, "moment_μB": 0.0, "cell's_moment_μB": 0.0}, "jump_Å": 2.56, "neighbours_left_behind": 9, "other_atoms_that_moved_over_1_Å": ["Ti 2.0"], "band": [[0.0, 0.0], [0.1, 0.23], [0.1, 0.56], [0.2, 0.83], [0.3, 0.57], [0.5, 0.67], [0.7, 0.59], [1.1, 0.62], [1.8, 0.74], [2.4, 0.31], [2.6, 0.08]], "other_bands'_tops_eV": ["0.83", "2.14 (unfinished)", "2.38 (unfinished)", "2.54 (unfinished)", "2.60 (unfinished)", "3.06 (unfinished)"], "moved_with_spin": false, "rise_in_the_cell's_pressure_from_start_to_top_GPa": -0.08}, "notes_on_the_results": {"doubts": ["The motion across the top is chiefly that of other atoms, so the barrier of the hopping atom's own step may differ."]}}, {"cell": 2, "doubts": ["Some of these results are doubtful; see the notes after them."], "solution_energy_eV": {"r²SCAN": -0.76, "PBEsol": -0.76, "RPBE": -0.66}, "barrier_eV": {"r²SCAN": 3.07, "PBEsol": 2.78, "RPBE": 2.96}, "top_over_the_element_eV": {"r²SCAN": 2.31, "PBEsol": 2.02, "RPBE": 2.3}, "end_over_start_eV": {"r²SCAN": 1.49, "PBEsol": 1.27, "RPBE": 1.45}, "log10_of_the_hop's_rate_per_s": {"100 °C": {"r²SCAN": -28.5, "PBEsol": -24.7, "RPBE": -27.1, "spread": 3.8}, "400 °C": {"r²SCAN": -9.8, "PBEsol": -7.7, "RPBE": -9.0, "spread": 2.1}}, "in_r²SCAN": {"start's_distance_from_the_void_Å": 0.7, "at_the_start": {"neighbours": {"B": {"count": 1, "shortest_Å": 2.46, "mean_Å": 2.46}, "N": {"count": 5, "shortest_Å": 2.07, "mean_Å": 2.23}, "Ti": {"count": 7, "shortest_Å": 3.05, "mean_Å": 3.22}}, "charge_e": 1.71, "volume_Å³": 5.2, "moment_μB": 0.0, "atoms_near": "N -1.84 -0.12 0.95; N 1.39 -1.30 0.92; N 1.69 0.43 -1.36; N 0.96 2.01 0.49; B 2.06 1.31 -0.26; N -1.58 0.62 -1.78; B -1.25 -0.71 -2.32; B -1.87 -1.26 1.88; Ti -2.81 -1.00 -0.63; Ti 1.04 -2.88 -0.23; Ti -1.07 2.56 -1.45; Ti 1.28 -0.81 -2.77; Ti 0.56 -2.16 2.43; N 3.17 0.81 0.68; B -1.18 -3.14 -0.06; B -1.18 -2.77 1.51; Ti 3.26 -0.77 -0.58; Ti -0.21 2.99 1.64; N -1.73 3.00 0.38; Ti -3.06 1.47 0.91"}, "host_atoms_displaced_over_1_Å_at_the_start": {"Ti": 1}, "rise_in_the_cell's_pressure_on_insertion_GPa": 2.49, "estimated_change_at_a_relaxed_volume_eV": {"solution_energy": -0.13, "barrier": 0.04}, "at_the_top": {"neighbours": {"B": {"count": 2, "shortest_Å": 2.31, "mean_Å": 2.44}, "N": {"count": 5, "shortest_Å": 2.02, "mean_Å": 2.2}, "Ti": {"count": 7, "shortest_Å": 2.62, "mean_Å": 2.96}}, "charge_e": 1.68, "volume_Å³": 4.7, "moment_μB": 0.0, "atoms_near": "N 1.23 -0.71 1.43; N 1.74 0.64 -0.93; N -1.49 0.74 -1.28; N -1.66 0.14 1.51; B -1.23 -0.62 -1.86; N 0.95 2.17 0.97; B 2.08 1.48 0.22; Ti 0.07 0.49 2.57; Ti -2.68 -0.67 -0.11; Ti 1.43 -0.54 -2.41; Ti 0.90 -2.50 1.11; Ti -0.83 2.62 -0.93; B -1.45 -2.38 0.97; B -1.90 -1.04 2.42; Ti -1.05 -2.77 -1.47; Ti 3.31 -0.64 -0.15; N 0.71 -3.31 -0.62; N 3.19 0.95 1.15"}, "moving_most_across_the_top": "N, 3.4 Å from the guest", "at_the_end": {"neighbours": {"B": {"count": 1, "shortest_Å": 2.41, "mean_Å": 2.41}, "N": {"count": 2, "shortest_Å": 1.98, "mean_Å": 2.07}, "Ti": {"count": 7, "shortest_Å": 2.72, "mean_Å": 3.01}}, "charge_e": 1.61, "volume_Å³": 5.6, "moment_μB": 0.0}, "jump_Å": 2.19, "neighbours_left_behind": 8, "other_atoms_that_moved_over_1_Å": ["Ti 2.6", "Ti 2.4", "N 2.3"], "band": [[0.0, 0.0], [0.4, 1.1], [0.6, 0.38], [0.6, 1.07], [0.6, 3.13], [0.5, 2.19], [0.6, 1.2], [0.6, 1.67], [0.9, 1.36], [2.2, 1.57], [2.2, 1.37]], "band's_warnings": ["neb_end_point"], "other_bands'_tops_eV": ["4.10", "5.70 (unfinished)"], "moved_with_spin": false, "rise_in_the_cell's_pressure_from_start_to_top_GPa": -0.41}, "notes_on_the_results": {"doubts": ["The motion across the top is chiefly that of other atoms, so the barrier of the hopping atom's own step may differ."]}}, {"cell": 3, "solution_energy_eV": {"r²SCAN": -0.75, "PBEsol": -0.78, "RPBE": -0.48}, "barrier_eV": {"r²SCAN": 2.55, "PBEsol": 2.17, "RPBE": 2.34}, "top_over_the_element_eV": {"r²SCAN": 1.79, "PBEsol": 1.39, "RPBE": 1.87}, "end_over_start_eV": {"r²SCAN": 2.18, "PBEsol": 1.83, "RPBE": 2.0}, "log10_of_the_hop's_rate_per_s": {"100 °C": {"r²SCAN": -21.5, "PBEsol": -16.4, "RPBE": -18.8, "spread": 5.1}, "400 °C": {"r²SCAN": -5.9, "PBEsol": -3.1, "RPBE": -4.4, "spread": 2.8}}, "in_r²SCAN": {"start's_distance_from_the_void_Å": 0.1, "at_the_start": {"neighbours": {"B": {"count": 4, "shortest_Å": 2.31, "mean_Å": 2.36}, "N": {"count": 4, "shortest_Å": 1.99, "mean_Å": 2.08}, "Ti": {"count": 7, "shortest_Å": 2.81, "mean_Å": 2.9}}, "charge_e": 1.7, "volume_Å³": 4.3, "moment_μB": 0.0, "atoms_near": "N 0.89 -1.69 -0.58; N 0.34 1.78 -0.89; N 1.66 0.20 1.23; N -2.22 0.39 0.18; B 0.64 -0.01 2.22; B -0.16 1.01 -2.08; B -0.67 -1.22 1.89; B -2.09 -0.99 0.84; Ti -1.52 2.35 -0.25; Ti 0.37 -1.37 -2.46; Ti 2.10 1.90 0.27; Ti 1.58 -1.99 1.32; Ti -2.26 -0.16 -1.84; N -0.56 2.32 1.68; Ti -0.83 -2.84 0.05; Ti -1.79 0.88 2.34; N -1.46 -2.06 -1.86; N 2.68 1.16 -1.48; B 2.00 -2.48 -1.01"}, "host_atoms_displaced_over_1_Å_at_the_start": {}, "rise_in_the_cell's_pressure_on_insertion_GPa": 1.47, "estimated_change_at_a_relaxed_volume_eV": {"solution_energy": -0.05, "barrier": -0.02}, "at_the_top": {"neighbours": {"B": {"count": 2, "shortest_Å": 2.15, "mean_Å": 2.27}, "N": {"count": 3, "shortest_Å": 2.04, "mean_Å": 2.13}, "Ti": {"count": 6, "shortest_Å": 2.62, "mean_Å": 2.93}}, "charge_e": 1.66, "volume_Å³": 5.2, "moment_μB": 0.0, "cell's_moment_μB": 0.6, "atoms_near": "N -1.10 0.67 1.58; N 0.07 -2.00 -0.65; B 1.41 1.23 -1.05; N 1.44 1.69 0.32; B -0.71 -0.72 2.17; Ti 1.91 -1.28 -1.26; N 2.27 -1.44 0.65; Ti -2.69 -0.34 0.69; B -0.01 2.42 -1.47; Ti -0.20 2.63 1.06; Ti 0.60 -2.57 1.35; N -2.58 -1.00 -1.17; N -1.60 -1.92 1.71; Ti 0.67 0.69 -2.98; Ti -1.71 -2.72 -0.39; B 0.79 -0.92 3.05"}, "moving_most_across_the_top": "the guest", "at_the_end": {"neighbours": {"B": {"count": 2, "shortest_Å": 2.3, "mean_Å": 2.46}, "N": {"count": 3, "shortest_Å": 2.13, "mean_Å": 2.18}, "Ti": {"count": 8, "shortest_Å": 2.65, "mean_Å": 3.0}}, "charge_e": 1.65, "volume_Å³": 5.2, "moment_μB": 0.0, "cell's_moment_μB": 1.3}, "jump_Å": 2.84, "neighbours_left_behind": 9, "other_atoms_that_moved_over_1_Å": ["Ti 2.5"], "band": [[0.0, 0.0], [0.0, 0.51], [0.1, 0.51], [0.1, 0.72], [0.1, 0.95], [0.1, 1.3], [0.1, 1.26], [0.3, 1.61], [1.1, 2.14], [1.9, 2.57], [2.8, 2.2]], "other_bands'_tops_eV": ["3.67", "3.92", "2.68 (to no well)", "2.84 (unfinished)", "2.68 (unfinished)"], "moved_with_spin": false, "rise_in_the_cell's_pressure_from_start_to_top_GPa": 0.22}}, {"cell": 3, "solution_energy_eV": {"r²SCAN": -0.17, "PBEsol": -0.45, "RPBE": 0.2}, "barrier_eV": {"r²SCAN": 1.0, "PBEsol": 0.8, "RPBE": 0.61}, "top_over_the_element_eV": {"r²SCAN": 0.83, "PBEsol": 0.35, "RPBE": 0.8}, "end_over_start_eV": {"r²SCAN": 0.66, "PBEsol": 0.59, "RPBE": 0.36}, "log10_of_the_hop's_rate_per_s": {"100 °C": {"r²SCAN": -0.6, "PBEsol": 2.1, "RPBE": 4.7, "spread": 5.3}, "400 °C": {"r²SCAN": 5.7, "PBEsol": 7.2, "RPBE": 8.6, "spread": 2.9}}, "host_settled_by_eV": {"r²SCAN": 0.07}, "in_r²SCAN": {"start's_distance_from_the_void_Å": 1.1, "at_the_start": {"neighbours": {"B": {"count": 3, "shortest_Å": 2.43, "mean_Å": 2.53}, "N": {"count": 6, "shortest_Å": 2.13, "mean_Å": 2.23}, "Ti": {"count": 4, "shortest_Å": 2.54, "mean_Å": 2.98}}, "charge_e": 1.71, "volume_Å³": 4.8, "moment_μB": 0.0, "cell's_moment_μB": 0.5, "atoms_near": "N -1.04 -1.15 1.46; N 1.23 0.68 -1.61; N 0.48 2.11 0.44; N -1.95 0.25 -1.04; N 1.72 -0.62 1.32; N -0.85 -2.04 -0.98; B -1.47 -0.95 -1.69; B -0.79 -2.32 0.50; Ti 2.37 0.93 0.00; B -0.76 2.53 -0.30; Ti -2.37 0.49 1.20; B 1.64 -0.12 -2.73; Ti 1.13 -2.83 -1.27; N 0.42 -3.21 0.66; N 0.33 1.09 3.14; Ti 0.95 -2.26 2.30; N -2.02 2.66 0.57; N 1.51 -1.56 -2.71; N -0.74 3.06 -1.64"}, "host_atoms_displaced_over_1_Å_at_the_start": {"N": 2, "Ti": 1}, "rise_in_the_cell's_pressure_on_insertion_GPa": 0.19, "estimated_change_at_a_relaxed_volume_eV": {"solution_energy": 0.0, "barrier": -0.01}, "at_the_top": {"neighbours": {"B": {"count": 1, "shortest_Å": 2.46, "mean_Å": 2.46}, "N": {"count": 5, "shortest_Å": 1.99, "mean_Å": 2.25}, "Ti": {"count": 8, "shortest_Å": 2.6, "mean_Å": 2.93}}, "charge_e": 1.63, "volume_Å³": 4.9, "moment_μB": 0.0, "cell's_moment_μB": 0.2, "atoms_near": "N 0.10 1.15 -1.61; N 1.39 -1.51 -0.42; N -0.45 1.71 1.17; B -1.69 0.96 1.51; N -1.43 -2.03 -0.38; N 2.33 0.97 -0.14; Ti 2.23 -0.51 1.22; Ti 1.82 -0.07 -1.94; Ti -1.41 -1.57 1.79; Ti -2.72 -0.49 -0.76; Ti -1.06 2.66 -0.37; B -1.13 1.50 -2.34; Ti 0.14 0.74 2.94; N -2.96 0.19 1.16; Ti 0.57 -3.14 0.48; N -2.38 1.58 -1.51; Ti 1.80 2.56 -1.28; B 2.62 2.06 0.88; B 2.69 -2.17 -0.32; B -1.11 -3.10 -1.40"}, "moving_most_across_the_top": "B, 2.5 Å from the guest", "at_the_end": {"neighbours": {"B": {"count": 1, "shortest_Å": 2.17, "mean_Å": 2.17}, "N": {"count": 4, "shortest_Å": 1.95, "mean_Å": 2.12}, "Ti": {"count": 8, "shortest_Å": 2.55, "mean_Å": 2.93}}, "charge_e": 1.65, "volume_Å³": 4.7, "moment_μB": 0.0}, "jump_Å": 2.23, "neighbours_left_behind": 8, "other_atoms_that_moved_over_1_Å": ["N 1.6"], "band": [[0.0, 0.0], [0.7, 0.28], [1.2, 0.3], [1.2, 0.51], [1.4, 0.94], [1.8, 1.05], [2.1, 1.05], [2.2, 0.69]], "other_bands'_tops_eV": ["2.40", "2.42", "2.42", "2.61 (unfinished)"], "moved_with_spin": false, "rise_in_the_cell's_pressure_from_start_to_top_GPa": 1.21}}], "run_times": ["a search for paths on the learned potential PET-MAD-S 1.6 (121 atoms): 5,299 s on 16 vCPUs (AMD EPYC).", "r²SCAN relaxations and elastic bands in our DFT code, for a guest in a void, 16 runs (121 atoms): 23 to 126 s each on one H100.", "searches for saddles and their ends with a learned potential, and not DFT, 8 runs (121 atoms): 13 to 133 s each on one shared H100.", "searches for lower electronic states, and single points in r²SCAN, PBEsol and RPBE, in our DFT code, 8 runs (120 to 121 atoms): 36 to 132 s each on one H100.", "a search for paths on the learned potential PET-MAD-S 1.6, 3 runs (121 atoms): 1,463 to 1,675 s each on 4 vCPUs (Intel Xeon).", "r²SCAN relaxation of an element's crystal in our DFT code (2 atoms): 7 s on 8 vCPUs (AMD EPYC).", "PBEsol relaxation of an element's crystal in our DFT code (2 atoms): 6 s on 8 vCPUs (AMD EPYC).", "RPBE relaxation of an element's crystal in our DFT code (2 atoms): 7 s on 8 vCPUs (AMD EPYC).", "searches for lower electronic states, and single points in r²SCAN, PBEsol and RPBE, in our DFT code, 2 runs (120 atoms): 26 to 29 s each on one H200."]}